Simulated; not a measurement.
{"formula": "NiPdS4", "space_group": "C2/c", "property": "plasma frequency and Fermi velocity", "method": {"name": "r²SCAN+rVV10", "program": "The DFT code and BoltzTraP2 26.3.1", "known_error": "In our tests on 28 metals, its plasma frequencies missed the measured ones by 13% in the median and were mostly too high, most of all in the magnets Fe and FeSn, at 1.7 and 2.6 times the measured."}, "notes": ["BoltzTraP2 interpolated the bands from 777 irreducible k-points. The sums over the Fermi surface are at 300 K, without spin–orbit coupling. The plasma frequency is Drude's, unscreened. All electrons are taken to have one mean free path λ, which isn't calculated. Correlations that make electrons heavier are left out."], "caution": "Some of these results are doubtful; see the notes after them.", "structure": {"cell": {"a": 12.262, "b": 7.269, "c": 5.463, "beta": 115.7}, "sites": [["Ni", "4c", 0.25, 0.25, 0], ["Pd", "4e", 0, 0.2788, 0.25], ["S", "8f", 0.0696, 0.1884, 0.9457], ["S", "8f", 0.197, 0.3299, 0.5705]], "relaxed_in": "r²SCAN+rVV10", "starting_structure": "a calculated one from the Alexandria database"}, "values": {"plasma_frequency_eV": 0.59, "rms_fermi_velocity_1e5_m_per_s": 1.94, "resistivity_times_mean_free_path_1e-16_ohm_m2": 287, "lowest_plasma_frequency_eV": 0.41, "highest_plasma_frequency_eV": 0.77, "resistivity_times_mean_free_path_along_best_axis_1e-16_ohm_m2": 182, "resistivity_times_mean_free_path_along_worst_axis_1e-16_ohm_m2": 513}, "ground_state": {"method": "r²SCAN+rVV10", "program": "dft", "energy_above_hull_meV_per_atom": 138, "magnetic_order": "none"}, "notes_on_the_results": {"notes": ["The plasma frequency is 0.77 eV at 23° from [10−1], 0.53 at 22° from [101] and 0.41 along b, with a root mean square of 0.59. On their own k-mesh, these sums have 0.065 states per eV and atom at the Fermi level.", "The resistivity times λ is 182 × 10⁻¹⁶ Ω m² at 23° from [10−1], 332 at 22° from [101] and 513 along b, with a harmonic mean of 287.", "In this method it has few carriers, whose number rests on a slight overlap of the bands, so these figures are only rough.", "The remaining notes are on the crystal's structure and ground state.", "The crystal's relaxation moved far from the starting structure.", "The ground state's bands, in r²SCAN+rVV10, touch or overlap only slightly, and that functional can close a real gap."]}, "run_times": {"this_property": ["r²SCAN+rVV10 single point with band energies, 5 runs (12 atoms, 224 k-points): from 12 s (bands at 113 k-points) to 19 s (bands at 320 k-points) on 16 vCPUs (AMD EPYC), summing to 80 s.", "BoltzTraP2, band interpolation and Boltzmann transport, 3 runs (12 atoms, 4 bands): from 2 s (113 irreducible k-points) to 4 s (777 irreducible k-points) on 4 vCPUs (AMD EPYC), summing to 8 s.", "Together these used 22 vCPU-minutes."]}}